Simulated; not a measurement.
{"formula": "CoP2O6", "space_group": "C2/c", "property": "electric field gradients and quadrupole couplings", "method": {"name": "r²SCAN+U (U = 2.3 eV on Co)", "program": "dft", "known_error": "In our tests on 74 crystals, none a known magnet or with a U, 83 quadrupole couplings lay typically 10% from the measured ones, but small ones can be far off, and in four salts with nearly degenerate d orbitals Fe's Mössbauer splittings were mostly 1.6 to 3 times too large."}, "notes": ["The gradients are for atoms at rest. Vzz is the tensor's principal value of largest size. A coupling is the size of eQVzz/h, for the isotope's tabulated quadrupole moment Q (Stone, IAEA, INDC(NDS)-0833, 2021). A site's number counts its element's sites in the structure's order.", "The gradients are those of the magnetic state, whose order, uneven filling of the orbitals or slight distortion can give a site a gradient or an asymmetry that the structure's symmetry forbids. Where it makes a site's atoms differ, the largest is given. An NQR line leaves out the hyperfine field of that order, which would split it.", "The remaining notes are on the crystal's structure and ground state.", "In our tests on oxides, the gap in r²SCAN with a U missed measured ones by 0.5 eV on average, and was about as often too wide as too narrow.", "r²SCAN+U can choose the wrong magnetic order, or give one to a crystal that really has none."], "caution": "Some of these results are doubtful; see the notes after them.", "structure": {"cell": {"a": 11.808, "b": 8.31, "c": 9.961, "beta": 118.6}, "sites": [["Co", "4c", 0.25, 0.25, 0], ["Co", "4e", 0, 0.5527, 0.25], ["P", "8f", 0.009, 0.2372, 0.4764], ["P", "8f", 0.1964, 0.0077, 0.6957], ["O", "8f", 0.0348, 0.3795, 0.408], ["O", "8f", 0.0477, 0.2574, 0.917], ["O", "8f", 0.0793, 0.113, 0.1558], ["O", "8f", 0.1406, 0.1387, 0.5622], ["O", "8f", 0.201, 0.4197, 0.8239], ["O", "8f", 0.2329, 0.0791, 0.846]], "relaxed_in": "r²SCAN+U (U = 2.3 eV on Co)", "starting_structure": "a measured one from the Crystallography Open Database"}, "values": {"sites": {"Co1": {"Vzz_1e21_V_per_m2": -9.17, "asymmetry": 0.83, "Vzz_axis": "at 90° to its shortest bond (to O)", "isotope": "59Co", "quadrupole_coupling_size_MHz": 93.1, "highest_NQR_line_MHz": 18.5}, "Co2": {"Vzz_1e21_V_per_m2": 8.95, "asymmetry": 0.31, "Vzz_axis": "at 55° to its shortest bond (to O)", "isotope": "59Co", "quadrupole_coupling_size_MHz": 90.9, "highest_NQR_line_MHz": 19.3}, "P1": {"Vzz_1e21_V_per_m2": -7.17, "asymmetry": 0.57}, "P2": {"Vzz_1e21_V_per_m2": -6.96, "asymmetry": 0.7}, "O1": {"Vzz_1e21_V_per_m2": 9.8, "asymmetry": 0.08, "isotope": "17O", "quadrupole_coupling_size_MHz": 6.07, "highest_NQR_line_MHz": 1.82}, "O2": {"Vzz_1e21_V_per_m2": 8.73, "asymmetry": 0.55, "isotope": "17O", "quadrupole_coupling_size_MHz": 5.4, "highest_NQR_line_MHz": 1.54}, "O3": {"Vzz_1e21_V_per_m2": 14.1, "asymmetry": 0.24, "isotope": "17O", "quadrupole_coupling_size_MHz": 8.76, "highest_NQR_line_MHz": 2.6}, "O4": {"Vzz_1e21_V_per_m2": 13.8, "asymmetry": 0.33, "isotope": "17O", "quadrupole_coupling_size_MHz": 8.51, "highest_NQR_line_MHz": 2.5}, "O5": {"Vzz_1e21_V_per_m2": 9.15, "asymmetry": 0.57, "isotope": "17O", "quadrupole_coupling_size_MHz": 5.66, "highest_NQR_line_MHz": 1.61}, "O6": {"Vzz_1e21_V_per_m2": 9.69, "asymmetry": 0.14, "isotope": "17O", "quadrupole_coupling_size_MHz": 6.0, "highest_NQR_line_MHz": 1.79}}}, "ground_state": {"method": "r²SCAN+U", "program": "dft", "energy_above_hull_meV_per_atom": 0, "magnetic_order": "ferrimagnetic", "kind_of_order_is_decided_in_this_method": false}, "notes_on_the_results": {"notes": ["By Löwdin's projections, Co1's d orbitals hold 7.19 electrons, and dxy + dx²−y² − (dxz + dyz)/2 − dz² is −0.34, with z along the axis of Vzz; Co2's d orbitals hold 7.17 electrons, and dxy + dx²−y² − (dxz + dyz)/2 − dz² is +0.32, with z along the axis of Vzz. These counts move charge from anions to cations, so they compare only between sites with like neighbours, and to about 0.03 electron. A positive imbalance makes Vzz more positive, but uneven p orbitals, which aren't counted, often outweigh it.", "Where the asymmetry is near 1, Vzz's sign and axis say little.", "The remaining notes are on the crystal's structure and ground state.", "The magnetic order is undecided, since the lowest states are too close to rank with confidence.", "The electrons with a U may settle in several states, and this is the lowest that a search found in this cell."]}, "run_times": {"this_property": ["r²SCAN+U single point with electric field gradients (36 atoms, 120 k-points, spin-polarised): 2.5 min on 16 vCPUs (AMD EPYC).", "r²SCAN+U single point (36 atoms, 120 k-points, spin-polarised): 3.1 min on 16 vCPUs (AMD EPYC).", "Together these used 90 vCPU-minutes."]}}